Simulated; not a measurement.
{"formula": "Cs2WCl2F4", "space_group": "C2/m", "property": "magnetic ground state among collinear orders", "method": {"name": "r²SCAN+U+rVV10 (U = 3 eV on W)", "program": "dft", "known_error": "On oxides and halides with a U in our tests, it told rightly whether a magnet has a net moment or is an antiferromagnet in 158 of 184, missed measured ordered moments by 0.3 μB on average, and gave an order to 10 of 11 that really have none. Its competing phases and elements may have used any of our builds. Put on one zero, their energies agreed within 0.13 meV per atom in nine of ten, but about one magnetic run in fifty ended in another state."}, "notes": ["The moments are spins alone, and a site's is that within a sphere whose radius is about 0.4 of its atom's shortest bond. That holds only a third to three quarters of a 4d or 5d ion's spin.", "The values with spin–orbit coupling rest on a further run, with no atom moved and the spins started along c. All the others leave it out.", "The magnetic orders were compared without spin–orbit coupling, which is strong on W, and can change which is lowest."], "caution": "Some of these results are doubtful; see the notes after them.", "values": {"magnetic_order": "antiferromagnetic", "kind_of_order_is_decided_in_this_method": true, "net_moment_μB_per_formula_unit": 0.0, "site_moments_μB": {"W": [0.89, -0.89], "F": [0.03, -0.03]}, "with_spin_orbit": {"sizes_of_spin_moments_μB": {"W": 0.87}}, "without_it_on_the_same_k_points": {"sizes_of_spin_moments_μB": {"W": 0.89}}, "list_of_orders": [{"order": "the ground state's order (spins opposed in none of the W–W pairs at 5.25 Å, none at 6.62 Å and all at 6.84 Å)", "energy_meV_per_magnetic_atom": -0.6}, {"order": "spins opposed in all of the W–W pairs at 5.25 Å, none at 6.62 Å and all at 6.84 Å", "energy_meV_per_magnetic_atom": -0.4}, {"order": "spins opposed in none of the W–W pairs at 5.25 Å, all at 6.62 Å and half at 6.84 Å", "energy_meV_per_magnetic_atom": -0.3}, {"order": "spins opposed in all of the W–W pairs at 5.25 Å, all at 6.62 Å and half at 6.84 Å", "energy_meV_per_magnetic_atom": -0.1}, {"order": "parallel spins", "energy_meV_per_magnetic_atom": 0}]}, "structure": {"cell": {"a": 11.971, "b": 6.62, "c": 5.246, "beta": 93.43}, "sites": [["Cs", "4i", 0.3573, 0, 0.3115], ["W", "2a", 0, 0, 0], ["Cl", "4i", 0.1758, 0, 0.788], ["F", "8j", 0.061, 0.2139, 0.2245]], "relaxed_in": "r²SCAN+U+rVV10 (U = 3 eV on W)", "starting_structure": "a calculated one from the Alexandria database"}, "ground_state": {"method": "r²SCAN+U+rVV10", "program": "dft", "energy_above_hull_meV_per_atom": 4}, "notes_on_the_results": {"notes": ["By their coarse meshes of k-points, the list's energies can be several meV off.", "The lowest orders that were compared lie within 1 meV per magnetic atom of each other, so in this method the crystal would order only below about 10 K, if at all, unless other pairs of spins couple more strongly.", "Spins are parallel out to 6.62 Å, and opposed in all of the W–W pairs at 6.84 Å and in all at 8.40 Å. The spins form alternating (100) layers, 6.0 Å apart.", "This is the lowest state found from 11 collinear starts. The list's distances and energies, per W, are from rougher runs with fewer k-points, on the structure relaxed from parallel spins. With the full k-points, and relaxed only where that promised a gain, this state lies 0.6 meV per W below parallel spins. Relaxing this order promised next to no gain, so its structure is the one to which the parallel start relaxed. The list leaves out further states, from +0.2 up.", "The electrons with a U may settle in several states, and this is the lowest that a search found in this cell.", "The gap in r²SCAN+U+rVV10 may be too narrow, but a U on Mo or W can also open a gap in a crystal that is really a metal."]}}